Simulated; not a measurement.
{"film": "fluorosilicate glass (SiOF) with 7% F", "guest": "Pt", "method": "Plane-wave PAW DFT in our DFT code, at Γ, in fixed periodic cells with one added atom of the guest. Many starts were proposed by a learned potential, and r²SCAN found every structure here, with a cutoff of 330 eV, coarse grids and a held total spin. Energies are single points at those structures, with a free spin and the program's search for lower electronic states, in r²SCAN, r²SCAN+rVV10 and PBEsol at 570 eV, and in HSE06 and DD-PBE0 at 510 eV. (The cutoffs are smooth, and the program's warnings quote their upper ends, 10% higher.) Another method may prefer another site, spin or path than r²SCAN's. DD-PBE0 is PBE0 with 1/ε∞ of exact exchange, here 0.48. A full shell with a wide gap was tested for a magnetic state only in r²SCAN. There is no spin–orbit coupling, and no thermal or zero-point term. A cell's highest filled and lowest empty Kohn–Sham levels are given where they lie at the guest, shifted for its images, which can put them outside the gap.", "cells": "The film is modelled by 5 periodic cells, with no surface, which were chosen from 12 for a low energy and a wide gap. Each was built from chosen groups, with no dangling bond, by Wooten, Winer and Weaire's bond switching on our own rough springs, at a chosen 2.1 g/cm³, so its chemistry is assumed, and a deposited film has more defects. The learned potential PET-MAD-S 1.6 then relaxed each, with or without a brief anneal, and kept whichever of 50 or more local disturbances lowered it, and r²SCAN+rVV10 relaxed it to zero stress. This record uses 3 of them.", "check_against_measurements": "We found no measured energy of solution or charge level to check these against. Ten ions' bonds in silica, two silicate glasses and As₂Se₃ were a mean of 3.7% from those in X-ray absorption, and mostly too long, which missed our mark of 3%. The measured ions have compensating charges nearby, which these lack, and six are in a glass of another composition.", "known_errors": "Cells scatter by a median 0.14 eV, and in 10 trials another seed's first search moved the stablest energy by a mean of 0.15 eV (each about 6% of a typical one), and at worst by 0.65 eV. In cells four times as large, 9 energies at charge +1 moved by a mean of 0.02 eV (about 1%), 16 at +2 by 0.10 eV (2%), and 10 at higher charges by 0.25 eV (5%), and at worst by 0.53 eV. About a tenth of charged sites have a potential that is centred away from the guest, and can be further off. VASP's r²SCAN, at the same structures, differed from 21 energies of solution by a mean of 0.04 eV (1.5%). A search twice as hard found a site over 0.1 eV lower for 16 of 81 charges, and ended that much higher for 3. Real films have rarer and deeper sites, and other defects, than a few small cells do, and their density may differ.", "film_alone": {"atoms_in_a_cell": {"Si": 36, "F": 8, "O": 68}, "density_g_per_cm3": 2.2, "r²SCAN_permittivity_at_Γ_as_a_median_of_three_cells": {"static": 3.58, "optical": 2.07}, "gap_at_Γ_eV": {"r²SCAN": 6.57, "r²SCAN+rVV10": 6.45, "PBEsol": 5.86, "HSE06": 7.68, "DD-PBE0": 10.86}}, "definitions": "An energy of solution is that of moving one atom from its own crystal (fcc Pt, relaxed in each semilocal method on a dense mesh), or from the vacuum, to the lowest site found in a cell. Any electrons go to or from the middle of that method's gap. A real contact sets another Fermi level, and each eV higher adds the charge × 1 eV, so a negative energy needn't mean that the metal dissolves. A charge is the whole cell's, and needn't be the guest's oxidation state. Its images are corrected by Kumagai and Oba's scheme. Charges from −1 to +3 were tried. A learned potential relaxed over 100 starts in a cell, in its voids and its bonds, and at each charge r²SCAN relaxed the lowest few and some others. The guest replaces no atom, so a slow reaction with the film could end lower. A charge has values only if r²SCAN leaves no loose electron, hole or spin in the film in at least half of the cells, though the film's own bonds may take up or give a pair of electrons. A level under 0 or over the gap lies in a band. Two of the film's atoms count as bonded up to 0.33 Å over their covalent radii's sum, unless both are Si, Ge, B or P and they share two or more N, O or C neighbours. A bond is listed as broken or made only if their distance also changes by over 0.5 Å, and a metal's contacts with metals, Si or Ge aren't listed.", "stablest_charge_at_mid-gap": {"r²SCAN": "0", "r²SCAN+rVV10": "0", "PBEsol": "0", "HSE06": "0", "DD-PBE0": "+1"}, "its_mean_energy_of_solution_eV": {"from_its_crystal": {"r²SCAN": 3.64, "r²SCAN+rVV10": 3.7, "PBEsol": 3.77}, "from_the_free_atom": {"r²SCAN": -2.03, "r²SCAN+rVV10": -2.41, "PBEsol": -2.64, "HSE06": -1.33, "DD-PBE0": -1.18}}, "references'_moments_μB": {"the_free_atom": 2.0}, "mean_charge_levels_over_the_valence_edge_eV": {"r²SCAN": {"+2/+1": 0.95, "+1/0": 2.3, "0/−1": 4.94}, "r²SCAN+rVV10": {"+2/+1": 0.96, "+1/0": 2.3, "0/−1": 4.94}, "PBEsol": {"+2/+1": 1.12, "+1/0": 1.6, "0/−1": 4.8}, "HSE06": {"+2/+1": 1.81, "+1/0": 3.31, "0/−1": 5.9}, "DD-PBE0": {"+2/+1": 3.53, "+1/0": 5.73, "0/−1": 7.94}}, "methods_agree_on": {"the_stablest_charge": false, "the_sign_from_its_crystal": true, "the_sign_from_the_free_atom": true}, "by_charge": {"−1": {"mean_from_its_crystal_eV": {"r²SCAN": 5.29, "r²SCAN+rVV10": 5.42, "PBEsol": 5.64}, "mean_from_the_free_atom_eV": {"r²SCAN": -0.37, "r²SCAN+rVV10": -0.69, "PBEsol": -0.77, "HSE06": 0.72, "DD-PBE0": 1.62}, "r²SCAN_lowest_sites": {"cell 1": {"from_its_crystal_eV": 5.19, "charge_correction_in_that_eV": 0.44, "film's_bonds_changed": {"broken": {"Si–F": 1}, "made": {"Si–F": 1}}, "neighbours_Å": "F 2.19, Si 2.21", "guest's_Bader_charge_e": -0.62, "cell's_moment_μB": 1.0, "guest's_Hirshfeld_moment_μB": 0.75, "highest_filled_level": {"over_the_film's_valence_edge_eV": 3.71, "share_on_the_guest": 0.89}, "lowest_empty_level": {"over_the_film's_valence_edge_eV": 4.96, "share_on_the_guest": 0.71}, "atoms_within_3.6_Å_of_the_guest_xyz": "F -2.01 0.78 0.40; Si 1.74 0.64 -1.20; F -0.25 -2.28 2.03; O 1.50 -2.66 -0.27; O 2.80 -0.64 -1.39; O -2.55 0.65 -1.90; O 1.39 1.24 -2.69; O 2.66 1.85 -0.55; Si 2.91 -1.85 -0.33; O -0.80 -2.97 -1.61; Si -2.88 1.85 -0.81; O -1.87 3.04 -0.29"}, "cell 2": {"from_its_crystal_eV": 5.38, "charge_correction_in_that_eV": 0.46, "film's_bonds_changed": {"broken": {"Si–O": 1}}, "neighbours_Å": "O 2.07, Si 2.19", "guest's_Bader_charge_e": -0.69, "cell's_moment_μB": 1.0, "guest's_Hirshfeld_moment_μB": 0.68, "highest_filled_level": {"over_the_film's_valence_edge_eV": 4.39, "share_on_the_guest": 0.81}, "lowest_empty_level": {"over_the_film's_valence_edge_eV": 6.06, "share_on_the_guest": 0.62}, "atoms_within_3.6_Å_of_the_guest_xyz": "O -0.82 0.06 1.90; Si 2.10 0.32 -0.53; O -2.10 -2.02 0.29; Si 0.38 0.15 2.92; O 3.04 -1.08 -0.55; O 2.95 1.35 0.44; O 2.42 1.01 -2.02; F 0.94 -2.52 -1.93; O 1.39 -1.14 2.88; O 1.20 1.55 2.83; O -0.19 -3.03 1.85; O -3.39 -0.28 -1.07"}}}, "0": {"mean_from_its_crystal_eV": {"r²SCAN": 3.64, "r²SCAN+rVV10": 3.7, "PBEsol": 3.77}, "mean_from_the_free_atom_eV": {"r²SCAN": -2.03, "r²SCAN+rVV10": -2.41, "PBEsol": -2.64, "HSE06": -1.33, "DD-PBE0": -0.88}, "r²SCAN_lowest_sites": {"cell 1": {"from_its_crystal_eV": 3.79, "film's_bonds_changed": "none", "neighbours_Å": "O 2.02, O 2.12, Si 2.35", "guest's_Bader_charge_e": -0.13, "cell's_moment_μB": 0, "highest_filled_level": {"over_the_film's_valence_edge_eV": 2.48, "share_on_the_guest": 0.84}, "lowest_empty_level": {"over_the_film's_valence_edge_eV": 6.16, "share_on_the_guest": 0.33}, "atoms_within_3.6_Å_of_the_guest_xyz": "O -0.67 1.90 -0.19; O 0.83 -1.95 0.15; Si 0.94 1.91 -0.98; O 2.50 1.35 -1.05; Si 0.73 -2.43 1.74; O -0.68 -1.95 2.30; Si -1.09 2.78 1.15; O 0.47 1.98 -2.56; O -0.35 -0.39 -3.24; Si 1.98 -2.48 -0.93; O 2.23 1.30 2.14; O 0.02 0.34 3.40; O 2.97 -1.29 -1.31; O 0.06 2.74 2.28; Si 0.93 1.62 3.05"}, "cell 2": {"from_its_crystal_eV": 3.58, "film's_bonds_changed": {"broken": {"Si–O": 1}}, "neighbours_Å": "O 1.94, O 2.12, Si 2.23", "guest's_Bader_charge_e": -0.21, "cell's_moment_μB": 0, "highest_filled_level": {"over_the_film's_valence_edge_eV": 2.04, "share_on_the_guest": 0.76}, "lowest_empty_level": {"over_the_film's_valence_edge_eV": 5.64, "share_on_the_guest": 0.44}, "atoms_within_3.6_Å_of_the_guest_xyz": "O -1.36 -0.40 -1.32; O 1.71 0.44 1.18; Si -1.18 0.99 1.62; Si 1.34 2.03 1.50; Si -2.09 -1.80 -1.07; O -0.05 1.98 2.32; O -1.11 -2.90 -0.39; O 1.23 2.89 0.14; O -1.72 -0.10 2.67; O 1.78 -2.09 1.77; O -2.39 1.96 1.13; Si 2.46 -0.69 2.14; O 0.70 2.30 -2.44; Si 0.36 3.26 -1.19; O -1.23 3.23 -0.90"}, "cell 3": {"film's_bonds_changed": {"broken": {"Si–O": 1}}, "neighbours_Å": "O 1.92, O 2.19, Si 2.23", "guest's_Bader_charge_e": -0.2, "cell's_moment_μB": 0, "highest_filled_level": {"over_the_film's_valence_edge_eV": 2.32, "share_on_the_guest": 0.66}, "lowest_empty_level": {"over_the_film's_valence_edge_eV": 5.59, "share_on_the_guest": 0.45}, "atoms_within_3.6_Å_of_the_guest_xyz": "O 1.59 0.94 0.54; O -2.03 -0.78 -0.29; Si -0.13 0.66 -2.12; Si -2.56 0.70 -0.88; O -1.69 1.16 -2.17; O 0.33 -3.09 0.52; O -2.57 1.81 0.29; O 2.23 -1.71 1.62; Si 2.99 1.25 -0.14; O -0.03 -0.52 -3.23; O 0.87 1.82 -2.58; Si 1.92 -2.85 0.53; O 2.42 -2.40 -0.92"}}}, "+1": {"mean_from_its_crystal_eV": {"r²SCAN": 4.63, "r²SCAN+rVV10": 4.63, "PBEsol": 5.11}, "mean_from_the_free_atom_eV": {"r²SCAN": -1.04, "r²SCAN+rVV10": -1.48, "PBEsol": -1.31, "HSE06": -0.8, "DD-PBE0": -1.18}, "r²SCAN_lowest_sites": {"cell 1": {"from_its_crystal_eV": 4.48, "charge_correction_in_that_eV": 0.39, "film's_bonds_changed": "none", "neighbours_Å": "O 2.15, O 2.17, O 2.33", "guest's_Bader_charge_e": 0.56, "cell's_moment_μB": 1.0, "guest's_Hirshfeld_moment_μB": 0.83, "highest_filled_level": {"over_the_film's_valence_edge_eV": 0.81, "share_on_the_guest": 0.89}, "lowest_empty_level": {"over_the_film's_valence_edge_eV": 2.44, "share_on_the_guest": 0.79}, "atoms_within_3.6_Å_of_the_guest_xyz": "O 0.57 -0.48 2.01; O -0.56 0.42 -2.05; O 1.68 1.51 -0.55; O -0.38 2.91 -1.27; Si -0.70 -0.99 -2.97; Si -0.74 -0.42 3.10; O 0.39 -2.05 -2.46; Si 2.23 -0.70 2.25; Si -1.17 1.97 -2.31; Si 1.08 3.05 -0.63; O 3.02 0.34 1.32; Si 3.18 0.95 -0.16; O -1.80 -1.43 2.47; O 1.56 -3.05 -0.33; O -1.16 1.13 3.15"}, "cell 2": {"from_its_crystal_eV": 4.66, "charge_correction_in_that_eV": 0.4, "film's_bonds_changed": "none", "neighbours_Å": "O 2.09, O 2.13, O 2.55", "guest's_Bader_charge_e": 0.58, "cell's_moment_μB": 1.0, "guest's_Hirshfeld_moment_μB": 0.86, "highest_filled_level": {"over_the_film's_valence_edge_eV": 0.71, "share_on_the_guest": 0.89}, "lowest_empty_level": {"over_the_film's_valence_edge_eV": 1.95, "share_on_the_guest": 0.82}, "atoms_within_3.6_Å_of_the_guest_xyz": "O -0.28 -1.11 1.75; O 0.03 1.22 -1.74; O -0.45 -1.21 -2.19; Si -0.93 0.25 -2.73; O -2.62 1.60 -0.12; Si -1.95 -1.42 1.93; Si 0.93 -1.09 2.94; Si 1.45 2.00 -2.17; O -2.80 -0.07 1.83; O 2.13 2.46 -0.80; O -1.48 2.14 2.22; Si -2.76 1.50 1.47; O 1.28 0.44 3.21; O -2.36 -2.51 0.84; O -2.47 0.58 -2.48"}, "cell 3": {"charge_correction_in_that_eV": 0.4, "film's_bonds_changed": "none", "neighbours_Å": "O 2.09, O 2.11, O 2.40", "guest's_Bader_charge_e": 0.57, "cell's_moment_μB": 1.0, "guest's_Hirshfeld_moment_μB": 0.82, "highest_filled_level": {"over_the_film's_valence_edge_eV": 1.03, "share_on_the_guest": 0.92}, "lowest_empty_level": {"over_the_film's_valence_edge_eV": 2.34, "share_on_the_guest": 0.77}, "atoms_within_3.6_Å_of_the_guest_xyz": "O 0.98 -1.40 1.20; O -0.85 1.59 -1.09; O 0.94 2.08 0.71; Si 0.03 2.83 -0.39; F -2.60 -0.95 0.86; Si 1.55 -0.59 2.55; Si 0.76 -2.96 0.60; O 1.20 -2.87 -0.93; O 0.27 0.00 3.31; O 2.51 0.64 2.12; Si -1.44 1.64 -2.67; O -1.58 0.11 -3.06; O -0.80 -3.28 0.76; Si 2.39 2.13 1.50"}}}, "+2": {"mean_from_its_crystal_eV": {"r²SCAN": 6.97, "r²SCAN+rVV10": 6.89, "PBEsol": 6.92}, "mean_from_the_free_atom_eV": {"r²SCAN": 1.3, "r²SCAN+rVV10": 0.78, "PBEsol": 0.5, "HSE06": 1.24, "DD-PBE0": 0.71}, "r²SCAN_lowest_sites": {"cell 1": {"from_its_crystal_eV": 6.85, "charge_correction_in_that_eV": 1.6, "film's_bonds_changed": "none", "neighbours_Å": "O 2.07, O 2.07, O 2.08, O 2.10", "guest's_Bader_charge_e": 0.98, "cell's_moment_μB": 0, "highest_filled_level": {"over_the_film's_valence_edge_eV": -1.54, "share_on_the_guest": 0.71}, "lowest_empty_level": {"over_the_film's_valence_edge_eV": 1.03, "share_on_the_guest": 0.6}, "atoms_within_3.6_Å_of_the_guest_xyz": "O 0.71 -1.31 1.44; O 1.40 1.02 1.14; O -1.44 -0.90 -1.20; O -0.65 1.41 -1.41; Si 1.62 -0.16 2.31; Si -1.55 0.34 -2.35; Si -0.44 3.01 -0.84; Si 2.29 2.18 0.24; O 1.11 3.07 -0.39; O 1.60 0.48 -2.92; O -1.44 3.04 0.38; O 3.04 1.30 -0.87; Si -2.47 -2.23 -1.07; Si 1.22 -2.97 1.49"}, "cell 2": {"from_its_crystal_eV": 7.1, "charge_correction_in_that_eV": 1.61, "film's_bonds_changed": "none", "neighbours_Å": "O 2.04, O 2.06, O 2.09, O 2.12", "guest's_Bader_charge_e": 0.98, "cell's_moment_μB": 0, "highest_filled_level": {"over_the_film's_valence_edge_eV": -1.51, "share_on_the_guest": 0.79}, "lowest_empty_level": {"over_the_film's_valence_edge_eV": 1.01, "share_on_the_guest": 0.59}, "atoms_within_3.6_Å_of_the_guest_xyz": "O 0.59 -0.74 -1.81; O -0.50 0.66 1.89; O 0.20 -1.61 1.31; O -0.10 1.55 -1.44; Si -0.69 -0.87 2.56; Si 0.23 0.59 -2.77; O 1.64 2.07 1.44; O 2.19 -2.12 -0.26; Si 1.83 -2.15 1.30; Si 0.34 2.06 2.35; Si 1.82 -1.93 -1.80; O 2.62 -1.02 2.12; Si -0.80 3.10 -1.48"}, "cell 3": {"charge_correction_in_that_eV": 1.64, "film's_bonds_changed": "none", "neighbours_Å": "O 2.02, O 2.02, O 2.05, O 2.05", "guest's_Bader_charge_e": 0.94, "cell's_moment_μB": 0, "highest_filled_level": {"over_the_film's_valence_edge_eV": -1.5, "share_on_the_guest": 0.74}, "lowest_empty_level": {"over_the_film's_valence_edge_eV": 1.55, "share_on_the_guest": 0.58}, "atoms_within_3.6_Å_of_the_guest_xyz": "O -1.60 0.36 -1.19; O -0.65 -1.24 1.47; O 1.63 -0.53 1.12; O 0.60 1.32 -1.45; Si 0.87 -1.89 1.78; Si -0.96 1.69 -1.98; Si 2.89 0.46 0.57; Si -2.58 -1.03 -1.32; O 2.93 0.20 -1.03; Si -2.33 -1.22 1.69; O 2.37 1.95 0.81; Si 2.10 0.99 -2.16; O -2.94 -1.36 0.20; O -1.82 2.43 1.15; O -1.67 -2.14 -1.99; O 0.97 -3.16 0.87; O -0.47 1.46 3.07; O -2.67 0.21 2.29"}}}}, "charges_with_no_value": {"+3": "In r²SCAN a hole lies in the film, or in a new bond between its anions, in most or all of the cells."}, "run_times": ["the guest's starting places, by geometry alone, 3 runs: 9 to 14 s each on 4 vCPUs (AMD EPYC 9755).", "relaxations with a learned potential, and not DFT, 30 runs (113 atoms): 3 to 23 s each on one shared H100.", "relaxations at each charge, in r²SCAN at the searches' cutoff, in our DFT code, 3 runs (113 atoms): 179 to 217 s each on one H100.", "single points in r²SCAN, then r²SCAN+rVV10, then PBEsol, with the search for lower states, in our DFT code, 15 runs (112 to 113 atoms): 63 to 299 s each on 8 vCPUs (AMD EPYC, AMD EPYC 9755).", "single points in HSE06, then DD-PBE0, with the search for lower states, in our DFT code, 3 runs (112 atoms): 13 to 17 s each on one H200.", "single points in HSE06, then DD-PBE0, with the search for lower states, in our DFT code, 12 runs (113 atoms): 29 to 43 s each on one H100.", "relaxations of the film with the guest taken out, in r²SCAN at the searches' cutoff, in our DFT code, 3 runs (112 atoms): 295 to 403 s each on 4 vCPUs (AMD EPYC 9755).", "single points in r²SCAN, with the search for lower states, in our DFT code, 2 runs (112 atoms): 51 to 75 s each on 8 vCPUs (AMD EPYC 9755).", "the free atom in r²SCAN, in our DFT code (1 atoms): 597 s on 8 vCPUs (Intel Xeon).", "the free atom in r²SCAN+rVV10, in our DFT code (1 atoms): 1,055 s on 8 vCPUs (Intel Xeon).", "the free atom in PBEsol, in our DFT code (1 atoms): 42 s on 8 vCPUs (AMD EPYC).", "the free atom in HSE06, in our DFT code (1 atoms): 280 s on 8 vCPUs (Intel Xeon).", "the free atom in DD-PBE0, in our DFT code (1 atoms): 180 s on 8 vCPUs (AMD EPYC 9755).", "the guest's own crystal, relaxed in r²SCAN, in our DFT code (1 atoms): 18 s on 8 vCPUs (Intel Xeon).", "the guest's own crystal, relaxed in r²SCAN+rVV10, in our DFT code (1 atoms): 19 s on 8 vCPUs (Intel Xeon).", "the guest's own crystal, relaxed in PBEsol, in our DFT code (1 atoms): 13 s on 8 vCPUs (Intel Xeon)."]}